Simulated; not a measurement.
{"series": "Ions by the loss of X from Sb(NiPr2)X2, in the gas", "what_changes": "the ligand X", "about": "These values are gathered from the members' own records, and the series may have further members that aren't given here. A pair of members is compared in the methods that have both. The methods disagree on it if two put it in opposite orders, each by more than any stated margin, and it's otherwise too close to tell if one is within that margin. Signs are counted likewise. A percentage is null where the mean size is within the margin. Agreement between methods doesn't show that they're right.", "quantities": [{"quantity": "the threshold at 0 K of dissociative attachment, with the electron on what is lost, in eV", "methods_and_checks": ["A threshold is the least energy that an electron has to bring for the parts at rest, with no barrier or resonance calculated, and a negative one means that the step gives out energy. Single points in PySCF, in a triple-zeta basis with diffuse functions (quadruple zeta for CCSD(T)), on ωB97X-D3(BJ) structures, with a shared spin–orbit shift and, unless the value is vertical, zero-point energy. A member may never have been made. Each ion has the lowest form that any start reached. Other isomers weren't searched for, and may lie lower. Thresholds of attachment aren't checked against measurements."], "members": [{"member": "e⁻ + SbH2(NiPr2) → SbH(NiPr2) + H⁻ (X = H)", "ωB97M-V": 1.83, "PBE0-D3(BJ)": 1.9, "r²SCAN-D4": 1.8, "B2GP-PLYP-D3(BJ)": 1.99, "CCSD(T)": 1.87}, {"member": "e⁻ + SbMe2(NiPr2) → SbMe(NiPr2) + CH3⁻ (X = Me)", "ωB97M-V": 2.43, "PBE0-D3(BJ)": 2.47, "r²SCAN-D4": 2.33, "B2GP-PLYP-D3(BJ)": 2.44}, {"member": "e⁻ + SbCl2(NiPr2) → SbCl(NiPr2) + Cl⁻ (X = Cl)", "ωB97M-V": -0.07, "PBE0-D3(BJ)": -0.02, "r²SCAN-D4": -0.05, "B2GP-PLYP-D3(BJ)": -0.01}], "agreement": {"margin": 0.05, "all methods": {"on_each_member's_sign": {"agree": 2, "disagree": 0, "too_close_to_tell": 1}, "on_each_pair's_order": {"agree": 3, "disagree": 0}}, "PBE0-D3(BJ) against ωB97M-V": {"on_each_member's_sign": {"agree": 2, "disagree": 0, "too_close_to_tell": 1}, "on_each_pair's_order": {"agree": 3, "disagree": 0}, "mean_difference": 0.0533, "mean_absolute_difference_as_percent_of_the_mean_size": 3.7, "mean_absolute_difference_in_changes_between_members_as_percent_of_their_mean_size": 1.2}, "r²SCAN-D4 against ωB97M-V": {"on_each_member's_sign": {"agree": 2, "disagree": 0, "too_close_to_tell": 1}, "on_each_pair's_order": {"agree": 3, "disagree": 0}, "mean_difference": -0.0367, "mean_absolute_difference_as_percent_of_the_mean_size": 3.5, "mean_absolute_difference_in_changes_between_members_as_percent_of_their_mean_size": 4.8}, "B2GP-PLYP-D3(BJ) against ωB97M-V": {"on_each_member's_sign": {"agree": 2, "disagree": 0, "too_close_to_tell": 1}, "on_each_pair's_order": {"agree": 3, "disagree": 0}, "mean_difference": 0.0767, "mean_absolute_difference_as_percent_of_the_mean_size": 5.3, "mean_absolute_difference_in_changes_between_members_as_percent_of_their_mean_size": 6.0}}}, {"quantity": "the threshold at 0 K of dissociative ionisation, in eV", "methods_and_checks": ["A threshold is the least energy that an electron has to bring for the parts at rest, with no barrier or resonance calculated, and a negative one means that the step gives out energy. Single points in PySCF, in a triple-zeta basis with diffuse functions (quadruple zeta for CCSD(T)), on ωB97X-D3(BJ) structures, with a shared spin–orbit shift and, unless the value is vertical, zero-point energy. A member may never have been made. Each ion has the lowest form that any start reached. Other isomers weren't searched for, and may lie lower. The check that follows covers only the members that are marked as within it. On 16 measured thresholds of dissociative ionisation (of halomethanes, three hydrides and three carbonyls), ωB97M-V is off by a mean of 0.25 eV (2.1%), which passes the limit of 3% that was set beforehand, as do its trends."], "members": [{"member": "e⁻ + SbH2(NiPr2) → SbH(NiPr2)⁺ + H + 2 e⁻ (X = H)", "ωB97M-V": 9.11, "PBE0-D3(BJ)": 8.96, "r²SCAN-D4": 8.95, "B2GP-PLYP-D3(BJ)": 8.83, "CCSD(T)": 8.98}, {"member": "e⁻ + SbMe2(NiPr2) → SbMe(NiPr2)⁺ + CH3 + 2 e⁻ (X = Me)", "ωB97M-V": 8.68, "PBE0-D3(BJ)": 8.55, "r²SCAN-D4": 8.35, "B2GP-PLYP-D3(BJ)": 8.42}, {"member": "e⁻ + SbCl2(NiPr2) → SbCl(NiPr2)⁺ + Cl + 2 e⁻ (X = Cl)", "ωB97M-V": 10.17, "PBE0-D3(BJ)": 10.09, "r²SCAN-D4": 10.06, "B2GP-PLYP-D3(BJ)": 9.95}], "agreement": {"margin": 0.05, "all methods": {"on_each_member's_sign": {"agree": 3, "disagree": 0}, "on_each_pair's_order": {"agree": 3, "disagree": 0}}, "PBE0-D3(BJ) against ωB97M-V": {"on_each_member's_sign": {"agree": 3, "disagree": 0}, "on_each_pair's_order": {"agree": 3, "disagree": 0}, "mean_difference": -0.12, "mean_absolute_difference_as_percent_of_the_mean_size": 1.3, "mean_absolute_difference_in_changes_between_members_as_percent_of_their_mean_size": 4.7}, "r²SCAN-D4 against ωB97M-V": {"on_each_member's_sign": {"agree": 3, "disagree": 0}, "on_each_pair's_order": {"agree": 3, "disagree": 0}, "mean_difference": -0.2, "mean_absolute_difference_as_percent_of_the_mean_size": 2.1, "mean_absolute_difference_in_changes_between_members_as_percent_of_their_mean_size": 14.8}, "B2GP-PLYP-D3(BJ) against ωB97M-V": {"on_each_member's_sign": {"agree": 3, "disagree": 0}, "on_each_pair's_order": {"agree": 3, "disagree": 0}, "mean_difference": -0.253, "mean_absolute_difference_as_percent_of_the_mean_size": 2.7, "mean_absolute_difference_in_changes_between_members_as_percent_of_their_mean_size": 4.0}}}, {"quantity": "the threshold at 0 K of dissociative attachment, with the electron on what remains, in eV", "methods_and_checks": ["A threshold is the least energy that an electron has to bring for the parts at rest, with no barrier or resonance calculated, and a negative one means that the step gives out energy. Single points in PySCF, in a triple-zeta basis with diffuse functions (quadruple zeta for CCSD(T)), on ωB97X-D3(BJ) structures, with a shared spin–orbit shift and, unless the value is vertical, zero-point energy. A member may never have been made. Each ion has the lowest form that any start reached. Other isomers weren't searched for, and may lie lower. Thresholds of attachment aren't checked against measurements."], "members": [{"member": "e⁻ + SbH2(NiPr2) → SbH(NiPr2)⁻ + H (X = H)", "ωB97M-V": 1.46, "PBE0-D3(BJ)": 1.44, "r²SCAN-D4": 1.46, "B2GP-PLYP-D3(BJ)": 1.47, "CCSD(T)": 1.43}, {"member": "e⁻ + SbMe2(NiPr2) → SbMe(NiPr2)⁻ + CH3 (X = Me)", "ωB97M-V": 1.47, "PBE0-D3(BJ)": 1.47, "r²SCAN-D4": 1.3, "B2GP-PLYP-D3(BJ)": 1.46}, {"member": "e⁻ + SbCl2(NiPr2) → SbCl(NiPr2)⁻ + Cl (X = Cl)", "ωB97M-V": 1.91, "PBE0-D3(BJ)": 1.99, "r²SCAN-D4": 2.04, "B2GP-PLYP-D3(BJ)": 1.96}], "agreement": {"margin": 0.05, "all methods": {"on_each_member's_sign": {"agree": 3, "disagree": 0}, "on_each_pair's_order": {"agree": 2, "disagree": 0, "too_close_to_tell": 1}}, "PBE0-D3(BJ) against ωB97M-V": {"on_each_member's_sign": {"agree": 3, "disagree": 0}, "on_each_pair's_order": {"agree": 2, "disagree": 0, "too_close_to_tell": 1}, "mean_difference": 0.02, "mean_absolute_difference_as_percent_of_the_mean_size": 2.1, "mean_absolute_difference_in_changes_between_members_as_percent_of_their_mean_size": 22.2}, "r²SCAN-D4 against ωB97M-V": {"on_each_member's_sign": {"agree": 3, "disagree": 0}, "on_each_pair's_order": {"agree": 2, "disagree": 0, "too_close_to_tell": 1}, "mean_difference": -0.0133, "mean_absolute_difference_as_percent_of_the_mean_size": 6.2, "mean_absolute_difference_in_changes_between_members_as_percent_of_their_mean_size": 66.7}, "B2GP-PLYP-D3(BJ) against ωB97M-V": {"on_each_member's_sign": {"agree": 3, "disagree": 0}, "on_each_pair's_order": {"agree": 2, "disagree": 0, "too_close_to_tell": 1}, "mean_difference": 0.0167, "mean_absolute_difference_as_percent_of_the_mean_size": 1.4, "mean_absolute_difference_in_changes_between_members_as_percent_of_their_mean_size": 13.3}}}]}